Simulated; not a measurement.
{"formula": "Li2MnNpS4", "space_group": "P2/m", "property": "relaxed structure and formation energy", "method": {"name": "r²SCAN", "program": "dft", "known_error": "On compounds of Pa to Cm in our tests, with or without rVV10, it missed over 50 measured formation enthalpies by 0.07 to 0.08 eV per atom and 147 volumes by 2.2% on average."}, "notes": ["A learned potential took the relaxation's first steps, and DFT finished it. No distortion of lower symmetry was looked for, except any that an order of spins or orbitals brings, so the crystal may be unstable against one.", "The values with spin–orbit coupling rest on a further run, with no atom moved and the spins started along c. All the others leave it out. With Pa to Cm we haven't tested the coupling's effect on the formation energy against measurement, and it can differ much between functionals and between programs.", "The hull is built from a list of measured and predicted phases of these elements, in the same method. Most of those were relaxed by a learned potential and then loosely by DFT, which in a few left the potential's cell as it was.", "In our tests the cohesive energies of 22 transition metals missed by 0.4 eV per atom on average, and a compound carries its elements' errors in proportion.", "In our tests the cohesive energies of Th to Cm missed by up to 1 eV per atom.", "A label such as Li1 counts that element's sites, in the structure's order.", "Our list of phases has no other structure of this formula, so none was compared.", "A partly filled 5f shell has several states in r²SCAN, and a calculation can end in one that is up to 0.1 eV per atom above the lowest, with another gap and another ranking of the magnetic orders.", "The moments on neptunium are the spins alone, without the orbital moment, which opposes the spin and is usually as large or larger. The real moments on neptunium, and their order, may be quite different, or they may vanish.", "Neptunium has no stable isotope, so this crystal is radioactive.", "r²SCAN can choose the wrong magnetic order, or give one to a crystal that really has none."], "caution": "Some of these results are doubtful; see the notes after them.", "values": {"formation_energy_eV_per_atom": -1.555, "energy_above_hull_meV_per_atom": 12, "cohesive_energy_eV_per_atom": 4.37, "band_gap_eV": 0.74, "gap_is_direct": false, "least_direct_gap_eV": 0.83, "density_g_per_cm3": 4.71, "volume_Å3_per_atom": 19.12, "magnetic_order": "antiferromagnetic", "kind_of_order_is_decided_in_this_method": true, "net_moment_μB_per_formula_unit": 0.0, "formation_energy_with_spin_orbit_eV_per_atom": -1.551, "band_gap_with_spin_orbit_eV": 0.72, "dimensions_of_bonding": 3, "is_polar": false, "nearest_neighbours_Å": {"Mn–S": 2.61, "Li–S": 2.63, "Np–S": 2.64}, "neighbours": {"Li1": "6 S (2 at 2.63 and 4 at 2.68 Å) [LiS₆ octahedron]", "Li2": "6 S (2 at 2.65 and 4 at 2.76 Å) [LiS₆ octahedron]", "Mn": "6 S (2 at 2.61 and 4 at 2.64 Å) [MnS₆ octahedron, angles 86 to 94°]", "Np": "6 S (2 at 2.64 and 4 at 2.71 Å) [NpS₆ octahedron]", "S1": "3 Li (1 at 2.63 and 2 at 2.76 Å), 2 Mn at 2.64 Å and 1 Np at 2.64 Å", "S2": "1 Mn at 2.61 Å, 3 Li (1 at 2.65 and 2 at 2.68 Å) and 2 Np at 2.71 Å"}, "shortest_distances_of_other_pairs_Å": {"Li–Li": 3.76, "Mn–Np": 3.76, "Li–Mn": 3.77, "Li–Np": 3.77, "Mn–Mn": 3.86, "Np–Np": 3.86}, "lowest_mixture_of_other_formulas": [{"formula": "Li2NpS3", "space_group": "Cmmm", "share_of_atoms": 0.75, "formation_energy_eV_per_atom": -1.715, "structure_is_from": "our own calculations"}, {"formula": "MnS", "space_group": "F-43m", "share_of_atoms": 0.25, "formation_energy_eV_per_atom": -1.12, "structure_is_from": "the Materials Project"}], "energy_above_that_mixture_meV_per_atom": 12}, "structure": {"cell": {"a": 6.446, "b": 3.859, "c": 6.498, "beta": 108.81}, "sites": [["Li", "1a", 0, 0, 0], ["Li", "1e", 0.5, 0.5, 0], ["Mn", "1f", 0, 0.5, 0.5], ["Np", "1g", 0.5, 0, 0.5], ["S", "2m", 0.238, 0, 0.7393], ["S", "2n", 0.2456, 0.5, 0.2489]], "relaxed_in": "r²SCAN", "before_relaxation": {"source": "a calculated one from the Alexandria database", "space_group": "P2/m", "cell": {"a": 6.429, "b": 3.813, "c": 6.484, "beta": 109.13}, "sites": [["Li", "1a", 0, 0, 0], ["Li", "1e", 0.5, 0.5, 0], ["Mn", "1f", 0, 0.5, 0.5], ["Np", "1g", 0.5, 0, 0.5], ["S", "2m", 0.235, 0, 0.7384], ["S", "2n", 0.2419, 0.5, 0.2495]]}}, "notes_on_the_results": {"notes": ["Through its 6 S, Li1 shares edges with 6 Li, 4 Mn and 2 Np, and corners with 6 Np. Through its 6 S, Li2 shares edges with 6 Li, 2 Mn and 4 Np, and corners with 6 Mn. Through its 6 S, Mn shares edges with 6 Li, 2 Mn and 4 Np, and corners with 6 Li. Through its 6 S, Np shares edges with 6 Li, 4 Mn and 2 Np, and corners with 6 Li.", "The formation energy is relative to bcc Li, antiferromagnetic δ-Mn (lower in r²SCAN than its usual form), α-Np and orthorhombic S₈.", "The MnS in the mixture lies 45 meV per atom below its usual form, which is in space group Fm-3m (COD 9008675).", "In its magnetic order, a distortion shifts atoms by up to 0.01 Å, which is averaged out in the structure that is given.", "Its gap is called direct or indirect in the zone of the magnetic cell, which is twice as large as the crystal's primitive cell and folds its bands. r²SCAN puts the filled 5f levels of neptunium too high and the empty ones too low, so the real gap may be much wider than r²SCAN's."]}, "run_times": {"relaxation_and_ground_state": ["The learned potential PET-OMat, first guess at the structure, which DFT may not use (8 atoms): 7 s on 4 vCPUs (Intel Xeon).", "r²SCAN single point, 12 runs (spin-polarised): from 36 s (8 atoms, 80 k-points, light settings) to 3.3 min (16 atoms, 40 k-points, light settings) on 4 vCPUs (Intel Xeon), summing to 18 min.", "r²SCAN single point, 5 runs (spin-polarised): from 30 s (8 atoms, 256 k-points) to 66 s (16 atoms, 140 k-points) on 16 vCPUs (Intel Xeon), summing to 3.7 min.", "r²SCAN relaxation, 3 runs (spin-polarised): from 51 s (8 atoms, 120 k-points, 7 steps) to 4.8 min (16 atoms, 70 k-points, 6 steps) on 16 vCPUs (Intel Xeon), summing to 7.3 min.", "r²SCAN single point with band energies, 4 runs (16 atoms, spin-polarised): from 32 s (40 k-points, bands at 11 k-points) to 1.8 min (140 k-points, bands at 150 k-points) on 16 vCPUs, summing to 4.8 min.", "r²SCAN+SOC single point with band energies (16 atoms, 40 k-points, bands at 11 k-points): 4.3 min on 16 vCPUs (Intel Xeon).", "Together these used 6.6 vCPU-hours."]}}